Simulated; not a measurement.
{"material": "amorphous As₃₁Ge₁₇Se₂₉Te₂₃", "nominal_atomic_percent": {"As": 31.0, "Ge": 17.0, "Se": 29.0, "Te": 23.0}, "how_its_cells_were_made": "A learned potential (a NEP) cooled 6 melts of about 100 atoms (starting temperature 1200 K) at 0.7 K/ps, under 0.3 GPa, and another, PET-MAD, annealed them. VASP, in r²SCAN+rVV10 without spin, then relaxed each glass's atoms and volume at 0 K. The melts were cooled under a load, which was chosen to bring six trial glasses near their measured densities. So fast a quench leaves more disorder than a real glass has, and the composition may really crystallise or unmix.", "cell": "Number 3 of 6. One cell's values scatter about the glass's.", "atoms_in_the_cell": {"As": 30, "Ge": 17, "Se": 28, "Te": 22}, "structure": {"method": "A learned potential's quench, last relaxed in r²SCAN+rVV10 by our DFT code.", "cubic_cell_side_angstrom": 14.481, "positions_angstrom": {"As": [[5.16, 4.31, 14.18], [13.68, 14.37, 3.78], [1.63, 6.48, 3.98], [12.06, 0.39, 12.27], [5.08, 12.79, 6.45], [8.22, 2.49, 0.88], [14.17, 4.89, 0.57], [9.16, 13.54, 10.63], [11.55, 11.5, 4.13], [11.94, 0.85, 9.71], [0.08, 13.16, 8.66], [7.14, 7.19, 5.02], [7.56, 4.61, 4.46], [5.84, 2.65, 1.4], [2.9, 14.01, 0.91], [6.22, 9.2, 0.37], [13.12, 12.38, 2.4], [11.09, 7.94, 3.98], [12.82, 9.49, 4.94], [6.93, 6.79, 7.45], [8.67, 10.84, 5.71], [5.38, 3.94, 3.53], [14.02, 10.97, 12.09], [6.79, 7.51, 2.1], [11.29, 4.56, 10.74], [13.42, 3.4, 11.3], [14.03, 3.75, 2.9], [3.57, 0.83, 13.33], [9.33, 7.46, 7.79], [8.55, 0.51, 2.29]], "Ge": [[8.72, 4.46, 2.28], [6.42, 12.08, 12.24], [6.29, 8.51, 11.44], [10.89, 2.26, 3.99], [9.23, 8.41, 5.54], [12.97, 7.82, 8.77], [12.19, 5.44, 8.64], [5.99, 9.04, 7.7], [1.12, 13.77, 5.19], [5.51, 9.08, 4.16], [4.37, 12.24, 0.1], [3.28, 0.74, 7.8], [0.84, 5.85, 7.23], [12.4, 6.29, 12.1], [13.83, 9.08, 0.69], [3.98, 4.05, 8.97], [6.19, 4.89, 10.87]], "Se": [[4.98, 7.85, 13.31], [4.2, 9.52, 6.2], [6.32, 3.6, 8.85], [8.22, 6.18, 0.68], [9.62, 0.98, 9.26], [4.09, 11.7, 12.25], [9.74, 0.04, 12.78], [2.84, 2.1, 9.71], [10.97, 0.74, 2.08], [6.95, 11.09, 4.07], [12.23, 2.6, 13.29], [6.69, 12.88, 14.47], [3.92, 5.58, 10.79], [12.25, 12.95, 9.33], [0.88, 7.83, 8.55], [7.9, 10.2, 11.91], [10.95, 4.47, 3.04], [1.87, 4.18, 3.37], [14.13, 4.08, 8.26], [3.51, 12.9, 8.31], [6.54, 3.21, 12.49], [6.78, 13.8, 10.66], [1.44, 1.29, 6.42], [7.58, 10.81, 7.88], [14.05, 6.27, 5.22], [0.15, 12.02, 6.51], [0.13, 5.47, 11.83], [7.75, 6.71, 10.87]], "Te": [[11.85, 6.06, 0.16], [4.55, 6.14, 2.38], [1.24, 0.36, 12.13], [10.43, 5.22, 6.76], [3.31, 5.11, 6.69], [2.76, 3.24, 13.87], [0.57, 12.8, 13.85], [5.58, 0.94, 6.64], [10.53, 9.88, 2.31], [4.6, 0.43, 2.79], [0.69, 10.75, 2.44], [8.42, 1.62, 4.69], [0.09, 1.4, 1.83], [12.54, 2.44, 5.85], [1.04, 9.02, 12.99], [1.03, 11.09, 9.99], [4.15, 10.14, 1.66], [1.04, 7.03, 1.38], [4.53, 9.33, 9.79], [3.38, 12.69, 4.28], [11.91, 9.77, 7.4], [11.92, 8.62, 11.04]]}}, "density": {"method": "The volume that VASP's r²SCAN+rVV10 gave after the learned potential's quench.", "known_error": "It was about 4% under the measured density in 32 chalcogenide glasses and films.", "g_per_cm3": 4.65}, "thermal_conductivity": {"method": "Calculated by the harmonic theory of Allen and Feldman, in r²SCAN+rVV10 without spin, by our plane-wave PAW DFT code. That relaxed the cell's atoms again at its volume, to 0.003 eV/Å, and found its force constants by perturbation theory, at 300 eV and Γ. They were interpolated to 4×4×4 wavevectors, with the long-ranged forces of the Born charges. A mode's diffusivity sums its couplings to the others by the heat flux, and we gave that sum's delta function a Gaussian's standard deviation of 0.39 meV, which is four spacings of the lower half of the modes. The modes have Bose–Einstein statistics, and the structure is frozen at every temperature. Anharmonicity, the long free paths of sound waves, any electrons' heat and a film's interfaces are left out.", "known_error": "It usually reads low, and it failed its check on changes. For about 35 chalcogenide glasses and films at room temperature, it gave a median of about 0.75 of the measured value, and 0.6 to 1.15 for eight in ten. Most bulk selenides read about 0.7, as did Ge₂Sb₂Te₅, the best-measured film, while one laboratory's films and two Te-rich glasses mostly read high. It followed the changes among bulk Ge–Ga–Se glasses, but among like tellurides it did worse than assuming none. Other temperatures are unchecked, and many such glasses soften or crystallise below 600 K.", "at_300_k_w_per_m_k": 0.128, "along_x_y_and_z_at_300_k_w_per_m_k": [0.106, 0.133, 0.144], "by_temperature_w_per_m_k": {"100 K": 0.117, "150 K": 0.123, "200 K": 0.126, "250 K": 0.127, "300 K": 0.128, "400 K": 0.129, "500 K": 0.129, "600 K": 0.129}}, "dielectric_response": {"method": "Perturbation theory in r²SCAN+rVV10 by our DFT code, on one shifted k-point, with the ions' part from the harmonic modes at Γ. One soft mode can dominate that part in a cell.", "known_error": "These weren't checked against measurements, and defect levels in a quenched cell's gap can inflate them. In 99 chalcogenide cells the electronic constant was a median 6% above that of a method in VASP, and the static one 9%. In this cell, the program warned that the k-points may be too few for this response.", "electronic_dielectric_constant": 9.84, "static_dielectric_constant": 15.0, "mean_born_charges_e": {"As": 0.72, "Ge": 2.11, "Se": -1.4, "Te": -0.83}}, "run_times": ["r²SCAN+rVV10 relaxation, perturbation theory with a field and Allen–Feldman sums in our DFT code (97 atoms): 1,172 s on 16 vCPUs (AMD EPYC)."]}